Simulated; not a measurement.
{"formula": "Hf2FeZn", "space_group": "P4/mmm", "property": "magnetic moments under pressure", "method": {"name": "r²SCAN, from cells of slightly less and more volume with the shape and atoms relaxed, at 0 K", "program": "dft", "known_error": "In our tests of r²SCAN on three strongly magnetic metals, the net moment's fall with pressure was within 12% of the measured one in two of them, but three times too small in YFe₂, and in 29 crystals whose d ln m/d ln V was 1 or more, another meta-GGA found no magnetic order in half, and typically differed by a factor of two in the rest."}, "notes": ["The values leave out spin–orbit coupling.", "The remaining notes are on the crystal's structure and ground state.", "r²SCAN puts the magnetic metals Cr, Fe and Co too low in energy beside many of their compounds, so one that has been made can seem unstable, most of all where that element is among its competing phases.", "r²SCAN can give a metal moments that are too large, or that the real one lacks, and can choose the wrong order."], "structure": {"cell": {"a": 3.234, "c": 6.458}, "sites": [["Hf", "2g", 0, 0, 0.2352], ["Fe", "1c", 0.5, 0.5, 0], ["Zn", "1d", 0.5, 0.5, 0.5]], "relaxed_in": "r²SCAN", "starting_structure": "a calculated one from the Alexandria database"}, "values": {"log_moment_slope_with_log_volume": 2.22, "hydrostatic_bulk_modulus_GPa": 127}, "ground_state": {"method": "r²SCAN", "program": "dft", "energy_above_hull_meV_per_atom": 27, "magnetic_order": "ferromagnetic"}, "notes_on_the_results": {"notes": ["With 2% less and more volume (steps of 0.02 in ln V), and the shape and atoms relaxed, in the same magnetic order, the pressure changes by +2.64 and −2.43 GPa, which is a bulk modulus of 127 GPa. Each 1% of volume changes a by 0.32% and c by 0.36%.", "The integral of the spin density's size, which is 0.71 μB per atom, changes by −4.54% when squeezed and by +4.33% when stretched, so d ln m/d ln V is 2.22. The net moment changes by −0.029 and +0.034 μB per formula unit."]}, "run_times": {"this_property": ["r²SCAN relaxation in a fixed cell, 5 runs (4 atoms, 3,150 k-points, spin-polarised): from 13 s (2 steps) to 23 s (3 steps) on 16 vCPUs (AMD EPYC), summing to 86 s."]}}